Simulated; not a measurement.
{"molecule": "Cu(PF3)", "what": "How (trifluorophosphine)copper ionises, takes up an electron and breaks into ions, in the gas", "formula": "CuF3P", "ligands": {"PF3": "trifluorophosphine"}, "about": "Each species is calculated as one molecule in vacuum, in its lowest form found. Molecules are chosen to fill series, and some have never been made.", "series": ["The ions of M(PF3), in the gas", "The ions of CuL (L neutral), in the gas", "Ions by the loss of PF3 from M(PF3), in the gas", "Ions by the loss of L from CuL (L neutral), in the gas"], "method": {"program": "PySCF 2.15.1, with density fitting. Our own code converges most of its orbitals, by direct minimisation, moves the atoms, and does some of its sums in a faster order.", "structures": "Relaxed in ωB97X-D3(BJ) and def2-TZVP (def2-SVP on C and H past 12 atoms), with core potentials beyond Kr, and with diffuse s and p functions for an anion. Differences of its forces gave the harmonic vibrations. Hirshfeld's charges and spins rest on spherical, spin-restricted Hartree–Fock atoms in their ground configurations, with fractional fillings.", "search": "A neutral's shapes, conformers and spins were searched with the learned potential OrbMol-v2, and then with DFT. Each ion was relaxed in its likely spins, first in def2-SVP, from the neutral's structure, from forms that the potential proposed and, with up to 8 atoms, from stretched and bent ones. It's the lowest form that any start reached, even if its bonds changed. Other isomers weren't searched for, and may lie lower. For Cu(PF3), a low form with other bonds that the search had passed over was then tried in ωB97M-V. Whatever its spin, such a further form is given only if, with the shared terms, it's over 0.05 eV below the first in ωB97M-V, and below it in another functional too.", "energies": "Differences of single points on those structures, with all electrons and scalar relativity (X2C), in x2c-TZVPPall with diffuse s, p and d functions (on H, x2c-TZVPall with a diffuse s). Each electronic state is the lowest found in ωB97X-D3(BJ), and the other methods start from it. Open shells are unrestricted, and so is a singlet where that was found to lower it. The main method is ωB97M-V, whose VV10 term is added after convergence, and B2GP-PLYP is a double hybrid. Each species has the spin that is lowest in ωB97M-V, unless all three other functionals put another lower. PBE0, and r²SCAN more so, tend to spread a hole or an extra electron too widely, which makes such ions too stable. An anion counts only if it holds its electron, in ωB97M-V and at its own structure, since the energy of one that doesn't depends on the basis.", "CCSD(T)": "On BHandHLYP's determinant of the same state, in x2c-QZVPPall with diffuse s to f functions (on H, x2c-TZVPPall with diffuse s and p). The empty orbitals are cut to the natural ones with fillings over about 10⁻⁴, and MP2 adds the rest. The valence is correlated, with the outer core of groups 1 to 12 and the filled d shell of groups 13 and 14. It isn't extrapolated to a complete basis.", "shared_terms": "Every method's value includes the same spin–orbit shift, from two-component X2C with Boettger's screening, in a split-valence basis, with 30% exact and 70% non-collinear Slater exchange, whose spin part is scaled where a transition metal's spin would otherwise change. In tests that scaling itself lowered a state by up to 0.14 eV (2% of an ionisation energy), and which states had it isn't recorded. The shift can also miss much of a degenerate level's lowering, which matters most in small radicals of heavy metals. Adiabatic values and thresholds are for 0 K, with the same unscaled zero-point energies. Vertical ones have none. An affinity is positive where the anion lies below the neutral.", "neutrals_whose_search_was_refined_in_PBE0-D3(BJ)_in_dft": ["PF3"]}, "checks_against_measurements": ["On 24 measured vertical ionisation energies of transition metals' compounds (d⁰ and d¹⁰ halides and oxides, metallocenes and two carbonyls), ωB97M-V is off by a mean of 0.22 eV (2.3%), which passes the limit of 5% that was set beforehand, as do its trends. It had no case like this one, so this counts as unchecked.", "On 23 measured adiabatic ionisation energies of transition metals' compounds (small oxides, carbonyls, Cp compounds and three monofluorides), ωB97M-V is off by a mean of 0.22 eV (2.9%), which passes the limit of 5% that was set beforehand, as do its trends. It had no case like this one, so this counts as unchecked.", "On 36 measured adiabatic electron affinities of transition metals' compounds (mostly oxides and carbonyls, with only two halides), ωB97M-V is off by a mean of 0.20 eV (9.8%), which passes the limit of 12% that was set beforehand, as do its trends. It had no case like this one, so this counts as unchecked.", "On 14 measured vertical detachment energies (two thirds of them of metal halides' closed-shell anions), ωB97M-V is off by a mean of 0.13 eV (2.7%), but that is too few to judge. It gave no value for 1 more. Its mean signed error is -2.0%, and its largest is 0.22 eV. Its differences between related molecules are 17% off, and 5 of the 5 that are clearly not zero have the right sign. The other methods' mean errors are PBE0-D3(BJ) 11.1% on 14, r²SCAN-D4 15.0% on 14, B2GP-PLYP-D3(BJ) 5.4% on 14, CCSD(T) 1.2% on 14.", "On 16 measured thresholds of dissociative ionisation (of halomethanes, three hydrides and three carbonyls), ωB97M-V is off by a mean of 0.25 eV (2.1%), which passes the limit of 3% that was set beforehand, as do its trends. It had no case like this one, so this counts as unchecked.", "Vertical affinities and the other thresholds have no check of their own."], "check_of_the_search": "120 of these molecules, of up to 25 atoms, were drawn at random and calculated again from other starts, with twice the search. Of 63 main-group ones, 59 kept their ionisation energies and adiabatic affinity within 0.05 eV (about 0.5% of an ionisation energy), and in 1 a value changed by over 0.2 eV or only one search found the ion. Of 57 with a transition metal, 54 kept their ionisation energies and adiabatic affinity within 0.05 eV (about 0.5% of an ionisation energy), and in none a value changed by over 0.2 eV or only one search found the ion.", "check_in_a_second_code": "Psi4 1.11 repeated ωB97M-V's single points for 56 small molecules drawn at random, from its own first guess and with no search for the electronic state. Of 99 adiabatic ionisation energies and affinities, 88 agree within 0.02 eV (about 0.2% of an ionisation energy, or 1% of an affinity), and 9 differ by over 0.1 eV. In 8 of those Psi4's total energies are the higher, as they would be if it stopped in a higher state. The median difference is 0.3 meV. ", "ionisation": {"vertical_ionisation_energy": {"eV": {"ωB97M-V": 6.48, "PBE0-D3(BJ)": 6.65, "r²SCAN-D4": 6.92, "B2GP-PLYP-D3(BJ)": 6.6, "CCSD(T)": 6.55}, "agreement": "They agree on its sign, and span 0.44 eV (7% of ωB97M-V's).", "of_which_eV": {"spin–orbit": 0.0}}, "adiabatic_ionisation_energy": {"eV": {"ωB97M-V": 6.35, "PBE0-D3(BJ)": 6.49, "r²SCAN-D4": 6.74, "B2GP-PLYP-D3(BJ)": 6.43, "CCSD(T)": 6.38}, "agreement": "They agree on its sign, and span 0.39 eV (6% of ωB97M-V's).", "of_which_eV": {"zero-point": 0.04, "spin–orbit": 0.0}}, "the_ion's_relaxation_from_the_neutral's_structure_in_ωB97M-V_eV": -0.17, "the_orbital_that_is_emptied_in_ωB97M-V": {"percent_on": {"Cu 4s": 72, "P 3s": 12, "beyond the free atoms' filled and partly filled shells": 12}, "rms_radius_Å": 1.8, "without_that_electron_it_is_a": "singlet"}}, "attachment": {"vertical_electron_affinity": {"eV": {"ωB97M-V": 0.44, "PBE0-D3(BJ)": 0.44, "r²SCAN-D4": 0.53, "B2GP-PLYP-D3(BJ)": 0.43, "CCSD(T)": 0.62}, "agreement": "They agree on its sign, and span 0.19 eV (43% of ωB97M-V's).", "of_which_eV": {"spin–orbit": 0.0}}, "adiabatic_electron_affinity": {"eV": {"ωB97M-V": 1.29, "PBE0-D3(BJ)": 1.37, "r²SCAN-D4": 1.4, "B2GP-PLYP-D3(BJ)": 1.3, "CCSD(T)": 1.41}, "agreement": "They agree on its sign, and span 0.12 eV (9% of ωB97M-V's).", "of_which_eV": {"zero-point": 0.03, "spin–orbit": 0.0}}, "anion's_vertical_detachment_energy": {"eV": {"ωB97M-V": 1.61, "PBE0-D3(BJ)": 1.67, "r²SCAN-D4": 1.84, "B2GP-PLYP-D3(BJ)": 1.7, "CCSD(T)": 1.85}, "agreement": "They agree on its sign, and span 0.24 eV (15% of ωB97M-V's).", "of_which_eV": {"spin–orbit": 0.0}}, "the_ion's_relaxation_from_the_neutral's_structure_in_ωB97M-V_eV": -0.82, "the_extra_electron's_orbital_in_the_relaxed_anion_in_ωB97M-V": {"percent_on": {"Cu 4s": 72, "P 3p": 13, "F 2p": 5, "P 3s": 4, "beyond the free atoms' filled and partly filled shells": 5}, "rms_radius_Å": 2.2, "without_that_electron_it_is_a": "doublet"}}, "breaking": {"a_threshold_is": "The least energy that an electron has to bring, for two parts at rest in their lowest forms. An ion can appear later than that, since no barrier or rate of breaking is calculated, and attachment happens only at the molecule's resonances, which aren't calculated either. A negative threshold means that the step gives out energy. To break a bond into neutrals or an ion pair, an electron usually has to excite the molecule first, which can take several eV more than the energy given. Only the breaks that are listed were calculated, and another, such as one within a ligand or the loss of H2 or HX, may need less.", "breaks": [{"parts": [{"species": "Cu", "name": "copper atom", "spins": {"Cu": "doublet", "Cu⁺": "singlet", "Cu⁻": "singlet"}, "in_ωB97M-V_eV": {"adiabatic ionisation energy": 7.7, "adiabatic electron affinity": 1.09}}, {"species": "PF3", "name": "phosphorus trifluoride", "spins": {"PF3": "singlet", "PF3⁺": "doublet", "PF3⁻": "doublet"}, "in_ωB97M-V_eV": {"adiabatic ionisation energy": 11.4, "adiabatic electron affinity": -0.36}}], "thresholds": [{"bond dissociation energy at 0 K": "Cu(PF3) → Cu + PF3", "eV": {"ωB97M-V": 0.25, "PBE0-D3(BJ)": 0.33, "r²SCAN-D4": 0.68, "B2GP-PLYP-D3(BJ)": 0.34, "CCSD(T)": 0.36}, "agreement": "They agree on its sign, and span 0.43 eV (172% of ωB97M-V's).", "of_which_eV": {"zero-point": -0.02, "spin–orbit": 0.0}}, {"dissociative ionisation": "e⁻ + Cu(PF3) → Cu⁺ + PF3 + 2 e⁻", "eV": {"ωB97M-V": 7.95, "PBE0-D3(BJ)": 8.32, "r²SCAN-D4": 8.96, "B2GP-PLYP-D3(BJ)": 8.17, "CCSD(T)": 8.1}, "agreement": "They agree on its sign, and span 1.01 eV (13% of ωB97M-V's).", "of_which_eV": {"zero-point": -0.02, "spin–orbit": 0.0}, "dissociation_energy_of_Cu(PF3)⁺_into_these_in_ωB97M-V_eV": 1.6}, {"dissociative ionisation": "e⁻ + Cu(PF3) → Cu + PF3⁺ + 2 e⁻", "eV": {"ωB97M-V": 11.65, "PBE0-D3(BJ)": 11.51, "r²SCAN-D4": 11.7, "B2GP-PLYP-D3(BJ)": 11.59, "CCSD(T)": 11.7}, "agreement": "They agree on its sign, and span 0.19 eV (2% of ωB97M-V's).", "of_which_eV": {"zero-point": 0.01, "spin–orbit": 0.0}, "dissociation_energy_of_Cu(PF3)⁺_into_these_in_ωB97M-V_eV": 5.3}, {"dissociative attachment": "e⁻ + Cu(PF3) → Cu⁻ + PF3", "eV": {"ωB97M-V": -0.84, "PBE0-D3(BJ)": -0.76, "r²SCAN-D4": -0.56, "B2GP-PLYP-D3(BJ)": -0.72, "CCSD(T)": -0.87}, "agreement": "They agree on its sign, and span 0.31 eV (37% of ωB97M-V's).", "of_which_eV": {"zero-point": -0.02, "spin–orbit": 0.0}, "dissociation_energy_of_Cu(PF3)⁻_into_these_in_ωB97M-V_eV": 0.46}, {"dissociative attachment": "e⁻ + Cu(PF3) → Cu + PF3⁻", "eV": {"ωB97M-V": 0.62, "PBE0-D3(BJ)": 0.54, "r²SCAN-D4": 0.85, "B2GP-PLYP-D3(BJ)": 0.68, "CCSD(T)": 0.8}, "agreement": "They agree on its sign, and span 0.31 eV (50% of ωB97M-V's).", "of_which_eV": {"zero-point": -0.1, "spin–orbit": 0.0}, "dissociation_energy_of_Cu(PF3)⁻_into_these_in_ωB97M-V_eV": 1.91}, {"ion pair": "e⁻ + Cu(PF3) → Cu⁺ + PF3⁻ + e⁻", "eV": {"ωB97M-V": 8.31, "PBE0-D3(BJ)": 8.53, "r²SCAN-D4": 9.13, "B2GP-PLYP-D3(BJ)": 8.51, "CCSD(T)": 8.55}, "agreement": "They agree on its sign, and span 0.82 eV (10% of ωB97M-V's).", "of_which_eV": {"zero-point": -0.1, "spin–orbit": 0.0}}]}], "notes": ["In ωB97M-V the lowest dissociative ionisation here is e⁻ + Cu(PF3) → Cu⁺ + PF3 + 2 e⁻, at 7.95 eV. It's the lowest in the other methods too.", "In ωB97M-V the lowest dissociative attachment here is e⁻ + Cu(PF3) → Cu⁻ + PF3, at -0.84 eV. It's the lowest in the other methods too."]}, "structures": [{"species": "Cu(PF3)", "spin": "doublet", "⟨S²⟩_in_ωB97M-V": 0.75, "starts_relaxed": {"by the learned potential": 32, "by DFT": 6}, "in_ωB97X-D3(BJ)": {"parts": [{"part": "Cu", "count": 1, "Hirshfeld_charge_e": -0.07, "Hirshfeld_spin": 0.89}, {"part": "PF3", "count": 1, "distances_Å": {"Cu–P": 2.292}, "Hirshfeld_charge_e": 0.07, "Hirshfeld_spin": 0.11}], "zero_point_energy_eV": 0.257, "harmonic_wavenumbers_cm⁻¹": "39 40 157 344 345 494 907 909 910", "atoms_Å": "Cu 0.000 0.000 0.000; F 2.612 1.359 -1.584; P 1.654 1.543 -0.365; F 2.718 1.784 0.752; F 1.221 3.022 -0.614"}}, {"species": "Cu(PF3)⁺", "spin": "singlet", "starts_relaxed": {"by the learned potential": 14, "by DFT": 3}, "in_ωB97X-D3(BJ)": {"parts": [{"part": "Cu", "count": 1, "Hirshfeld_charge_e": 0.67}, {"part": "PF3", "count": 1, "distances_Å": {"Cu–P": 2.226}, "Hirshfeld_charge_e": 0.34}], "zero_point_energy_eV": 0.294, "harmonic_wavenumbers_cm⁻¹": "146 148 225 358 359 517 963 1015 1015", "atoms_Å": "Cu 0.000 0.000 0.000; F 2.494 1.267 -1.548; P 1.584 1.525 -0.346; F 2.576 1.709 0.803; F 1.081 2.947 -0.596"}}, {"species": "Cu(PF3)⁻", "spin": "singlet", "spins_relaxed": ["singlet", "triplet"], "starts_relaxed": {"by the learned potential": 18, "by DFT": 7}, "in_ωB97X-D3(BJ)": {"parts": [{"part": "Cu", "count": 1, "Hirshfeld_charge_e": -0.57}, {"part": "PF3", "count": 1, "distances_Å": {"Cu–P": 2.619}, "Hirshfeld_charge_e": -0.43}], "zero_point_energy_eV": 0.226, "harmonic_wavenumbers_cm⁻¹": "77 113 123 322 352 468 594 798 803", "atoms_Å": "Cu 0.000 0.000 0.000; F 3.370 1.720 -2.028; P 2.052 1.034 -1.257; F 2.848 1.027 0.130; F 1.350 2.467 -1.144"}}], "run_times": ["search over shapes, conformers and spins, with the learned potential OrbMol-v2 (5 atoms): 18 s on 4 vCPUs (AMD EPYC).", "ωB97X-D3(BJ) relaxations of a neutral species, with its vibrations, and its single points in four functionals and with spin–orbit coupling, and its ions at that structure, its Hartree–Fock orbitals and its dipole in small fields, in PySCF, 3 runs (1 to 5 atoms): 34 to 670 s each on 4 vCPUs (AMD EPYC).", "CCSD(T) in a quadruple-zeta basis, in PySCF, 6 runs (5 atoms): 153 to 1,768 s each on 16 vCPUs (AMD EPYC, Intel Xeon).", "search over the ions' shapes, conformers and spins, with the learned potential OrbMol-v2, 2 runs (4 to 5 atoms): 19 to 22 s each on 4 vCPUs (AMD EPYC).", "ωB97X-D3(BJ) relaxations of a cation, with its vibrations, and its single points in four functionals and with spin–orbit coupling, in PySCF, 3 runs (1 to 5 atoms): 14 to 234 s each on 4 vCPUs (AMD EPYC).", "ωB97X-D3(BJ) relaxations of an anion, with its vibrations, and its single points in four functionals and with spin–orbit coupling, in PySCF, 3 runs (1 to 5 atoms): 33 to 694 s each on 4 vCPUs (AMD EPYC).", "ωB97X-D3(BJ) relaxations of a neutral species, with a single point in ωB97M-V, in PySCF (5 atoms): 43 s on 4 vCPUs (AMD EPYC).", "CCSD(T) in a quadruple-zeta basis, in PySCF, 3 runs (1 atoms): 12 to 32 s each on 4 vCPUs (AMD EPYC).", "CCSD(T) in a quadruple-zeta basis, in PySCF, 3 runs (4 atoms): 95 to 229 s each on 8 vCPUs (AMD EPYC)."]}